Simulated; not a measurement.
{"series": "Responses to fields and strains: Hf0.5Zr0.5O2 with n Ge on cation sites, in a cell of 32 formula units, as a (001) film at +2% strain", "what_changes": "the number n", "about": "These values are gathered from the members' own records, and the series may have further members that aren't given here. A pair of members is compared in the methods that have both. The methods disagree on it if two put it in opposite orders, each by more than any stated margin, and it's otherwise too close to tell if one is within that margin. Signs are counted likewise. A percentage is null where the mean size is within the margin. Agreement between methods doesn't show that they're right.", "quantities": [{"quantity": "the polar phase's static permittivity normal to the film", "methods_and_checks": ["DFT, for one domain at 0 K, from structures that the learned potential PET-MAD proposed. Each functional has its own relaxations. Against measurements, the static permittivity of stress-free cells in r²SCAN+rVV10 had errors of −31 to +145% (8 values) in HfO2 and its alloys and −11 to +27% (6 values) in ZrO2 and its alloys."], "members": [{"member": "n = 0 (Hf16Zr16O64)", "r²SCAN+rVV10": 25.7, "r²SCAN": 26.9, "PBEsol": 26.7, "LDA": 24.6}, {"member": "n = 2 (Hf15Zr15Ge2O64)", "r²SCAN+rVV10": 29.4, "PBEsol": 30.2, "LDA": 27.4}], "agreement": {"margin": 0.3, "all methods": {"on_each_member's_sign": {"agree": 2, "disagree": 0}, "on_each_pair's_order": {"agree": 1, "disagree": 0}}, "PBEsol against r²SCAN+rVV10": {"on_each_member's_sign": {"agree": 2, "disagree": 0}, "on_each_pair's_order": {"agree": 1, "disagree": 0}, "mean_difference": 0.9, "mean_absolute_difference_as_percent_of_the_mean_size": 3.3, "mean_absolute_difference_in_changes_between_members_as_percent_of_their_mean_size": 5.4}, "LDA against r²SCAN+rVV10": {"on_each_member's_sign": {"agree": 2, "disagree": 0}, "on_each_pair's_order": {"agree": 1, "disagree": 0}, "mean_difference": -1.55, "mean_absolute_difference_as_percent_of_the_mean_size": 5.6, "mean_absolute_difference_in_changes_between_members_as_percent_of_their_mean_size": 24.3}}}, {"quantity": "the polar phase's e33, in C/m²", "methods_and_checks": ["DFT, for one domain at 0 K, from structures that the learned potential PET-MAD proposed. Each functional has its own relaxations. Signs are for an axis along the polarisation, as counted from the fluorite structure. This quantity wasn't checked against measurements in HfO2 or ZrO2."], "members": [{"member": "n = 0 (Hf16Zr16O64)", "r²SCAN+rVV10": -2.15, "r²SCAN": -2.11, "PBEsol": -2.08, "LDA": -2.17}, {"member": "n = 2 (Hf15Zr15Ge2O64)", "r²SCAN+rVV10": -2.45, "PBEsol": -2.32, "LDA": -2.24}], "agreement": {"margin": 0.015, "all methods": {"on_each_member's_sign": {"agree": 2, "disagree": 0}, "on_each_pair's_order": {"agree": 1, "disagree": 0}}, "PBEsol against r²SCAN+rVV10": {"on_each_member's_sign": {"agree": 2, "disagree": 0}, "on_each_pair's_order": {"agree": 1, "disagree": 0}, "mean_difference": 0.1, "mean_absolute_difference_as_percent_of_the_mean_size": 4.3, "mean_absolute_difference_in_changes_between_members_as_percent_of_their_mean_size": 20.0}, "LDA against r²SCAN+rVV10": {"on_each_member's_sign": {"agree": 2, "disagree": 0}, "on_each_pair's_order": {"agree": 1, "disagree": 0}, "mean_difference": 0.095, "mean_absolute_difference_as_percent_of_the_mean_size": 5.0, "mean_absolute_difference_in_changes_between_members_as_percent_of_their_mean_size": 76.7}}}, {"quantity": "the polar phase's d33 with its plane clamped, in pm/V", "methods_and_checks": ["DFT, for one domain at 0 K, from structures that the learned potential PET-MAD proposed. Each functional has its own relaxations. Signs are for an axis along the polarisation, as counted from the fluorite structure. This quantity wasn't checked against measurements in HfO2 or ZrO2."], "members": [{"member": "n = 0 (Hf16Zr16O64)", "r²SCAN+rVV10": -6.04, "r²SCAN": -5.87, "PBEsol": -6.06, "LDA": -6.19}, {"member": "n = 2 (Hf15Zr15Ge2O64)", "note": "Its own record lists a doubt. The polar phase's softest strain has a modulus of 28 GPa in r²SCAN+rVV10, 25 GPa in PBEsol and 47 GPa in LDA, so the constants d that involve it are uncertain.", "r²SCAN+rVV10": -7.3, "PBEsol": -7.34, "LDA": -6.41}], "agreement": {"margin": 0.05, "all methods": {"on_each_member's_sign": {"agree": 2, "disagree": 0}, "on_each_pair's_order": {"agree": 1, "disagree": 0}}, "PBEsol against r²SCAN+rVV10": {"on_each_member's_sign": {"agree": 2, "disagree": 0}, "on_each_pair's_order": {"agree": 1, "disagree": 0}, "mean_difference": -0.03, "mean_absolute_difference_as_percent_of_the_mean_size": 0.4, "mean_absolute_difference_in_changes_between_members_as_percent_of_their_mean_size": 1.6}, "LDA against r²SCAN+rVV10": {"on_each_member's_sign": {"agree": 2, "disagree": 0}, "on_each_pair's_order": {"agree": 1, "disagree": 0}, "mean_difference": 0.37, "mean_absolute_difference_as_percent_of_the_mean_size": 7.8, "mean_absolute_difference_in_changes_between_members_as_percent_of_their_mean_size": 82.5}}}, {"quantity": "the monoclinic phase's static permittivity normal to the film, with its long axis (when stress-free) in the film's plane and its twofold axis in the film's plane", "methods_and_checks": ["DFT, for one domain at 0 K, from structures that the learned potential PET-MAD proposed. Each functional has its own relaxations. Against measurements, the static permittivity of stress-free cells in r²SCAN+rVV10 had errors of −31 to +145% (8 values) in HfO2 and its alloys and −11 to +27% (6 values) in ZrO2 and its alloys."], "members": [{"member": "n = 0 (Hf16Zr16O64)", "r²SCAN+rVV10": 20.9, "r²SCAN": 21.4, "PBEsol": 22.1, "LDA": 21.0}, {"member": "n = 2 (Hf15Zr15Ge2O64)", "r²SCAN+rVV10": 21.3, "r²SCAN": 21.6, "PBEsol": 22.2, "LDA": 21.0}], "agreement": {"margin": 0.2, "all methods": {"on_each_member's_sign": {"agree": 2, "disagree": 0}, "on_each_pair's_order": {"agree": 0, "disagree": 0, "too_close_to_tell": 1}}, "r²SCAN against r²SCAN+rVV10": {"on_each_member's_sign": {"agree": 2, "disagree": 0}, "on_each_pair's_order": {"agree": 0, "disagree": 0, "too_close_to_tell": 1}, "mean_difference": 0.4, "mean_absolute_difference_as_percent_of_the_mean_size": 1.9, "mean_absolute_difference_in_changes_between_members_as_percent_of_their_mean_size": 50.0}, "PBEsol against r²SCAN+rVV10": {"on_each_member's_sign": {"agree": 2, "disagree": 0}, "on_each_pair's_order": {"agree": 0, "disagree": 0, "too_close_to_tell": 1}, "mean_difference": 1.05, "mean_absolute_difference_as_percent_of_the_mean_size": 5.0, "mean_absolute_difference_in_changes_between_members_as_percent_of_their_mean_size": 75.0}, "LDA against r²SCAN+rVV10": {"on_each_member's_sign": {"agree": 2, "disagree": 0}, "on_each_pair's_order": {"agree": 0, "disagree": 0, "too_close_to_tell": 1}, "mean_difference": -0.1, "mean_absolute_difference_as_percent_of_the_mean_size": 0.9, "mean_absolute_difference_in_changes_between_members_as_percent_of_their_mean_size": 100.0}}}]}